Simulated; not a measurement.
{"formula": "Co3ZnAl4", "space_group": "P4/mmm", "property": "electric field gradients and quadrupole couplings", "method": {"name": "r²SCAN", "program": "dft", "known_error": "In our tests on 74 crystals, none a known magnet or with a U, 83 quadrupole couplings lay typically 10% from the measured ones, but small ones can be far off, and in four salts with nearly degenerate d orbitals Fe's Mössbauer splittings were mostly 1.6 to 3 times too large."}, "notes": ["The gradients are for atoms at rest. Vzz is the tensor's principal value of largest size. A coupling is the size of eQVzz/h, for the isotope's tabulated quadrupole moment Q (Stone, IAEA, INDC(NDS)-0833, 2021). A site's number counts its element's sites in the structure's order.", "The gradients are those of the magnetic state, whose order, uneven filling of the orbitals or slight distortion can give a site a gradient or an asymmetry that the structure's symmetry forbids. Where it makes a site's atoms differ, the largest is given. An NQR line leaves out the hyperfine field of that order, which would split it.", "The remaining notes are on the crystal's structure and ground state.", "r²SCAN puts the magnetic metals Cr, Fe and Co too low in energy beside many of their compounds, so one that has been made can seem unstable, most of all where that element is among its competing phases.", "r²SCAN can give a metal moments that are too large, or that the real one lacks, and can choose the wrong order."], "caution": "Some of these results are doubtful; see the notes after them.", "values": {"sites": {"Co1": {"Vzz_1e21_V_per_m2": -1.55, "asymmetry": 0.0, "isotope": "59Co", "quadrupole_coupling_size_MHz": 15.8, "highest_NQR_line_MHz": 3.38}, "Co2": {"Vzz_1e21_V_per_m2": 0.44, "asymmetry": 0.0, "isotope": "59Co", "quadrupole_coupling_size_MHz": 4.43, "highest_NQR_line_MHz": 0.95}, "Zn": {"Vzz_1e21_V_per_m2": -1.39, "asymmetry": 0.0, "isotope": "67Zn", "quadrupole_coupling_size_MHz": 4.1, "highest_NQR_line_MHz": 1.23}, "Al1": {"Vzz_1e21_V_per_m2": 0.09, "asymmetry": 0.0, "Vzz_axis": "along c (towards a neighbouring Al)", "isotope": "27Al", "quadrupole_coupling_size_MHz": 0.317, "highest_NQR_line_MHz": 0.095}, "Al2": {"Vzz_1e21_V_per_m2": 1.03, "asymmetry": 0.0, "Vzz_axis": "along c", "isotope": "27Al", "quadrupole_coupling_size_MHz": 3.65, "highest_NQR_line_MHz": 1.09}}}, "structure": {"cell": {"a": 2.894, "c": 11.676}, "sites": [["Co", "1a", 0, 0, 0], ["Co", "2g", 0, 0, 0.2422], ["Zn", "1b", 0, 0, 0.5], ["Al", "2h", 0.5, 0.5, 0.1183], ["Al", "2h", 0.5, 0.5, 0.352]], "relaxed_in": "r²SCAN", "starting_structure": "a calculated one from the Alexandria database"}, "ground_state": {"method": "r²SCAN", "program": "dft", "energy_above_hull_meV_per_atom": 44, "magnetic_order": "antiferromagnetic"}, "notes_on_the_results": {"notes": ["By Löwdin's projections, Al1's p orbital along the axis of Vzz holds 0.79 electrons, and the two across it 0.81 each on average; Al2's p orbital along the axis of Vzz holds 0.90 electrons, and the two across it 0.86 each on average. These counts move charge from anions to cations, so they compare only between sites with like neighbours, and to about 0.03 electron. In our tests an imbalance of under 0.2 electron followed the gradient poorly.", "At Co1, Co2 and Zn, a coarser mesh of k-points may change the gradient by up to a quarter, or by 0.04 × 10²¹ V/m² where it is small."]}, "run_times": {"this_property": ["r²SCAN single point with electric field gradients, 2 runs (16 atoms, spin-polarised): 25 s (576 k-points) and 46 s (968 k-points) on 16 vCPUs (AMD EPYC).", "r²SCAN single point (16 atoms, 576 k-points, spin-polarised): 32 s on 16 vCPUs (AMD EPYC).", "Together these used 27 vCPU-minutes."]}}